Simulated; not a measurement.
{"formula": "SrAu5Zn2", "space_group": "Immm", "property": "plasma frequency and Fermi velocity", "method": {"name": "r²SCAN", "program": "The DFT code and BoltzTraP2 26.3.1", "known_error": "In our tests on 28 metals, its plasma frequencies missed the measured ones by 13% in the median and were mostly too high, most of all in the magnets Fe and FeSn, at 1.7 and 2.6 times the measured."}, "notes": ["BoltzTraP2 interpolated the bands from 560 irreducible k-points. The sums over the Fermi surface are at 300 K, without spin–orbit coupling. The plasma frequency is Drude's, unscreened. All electrons are taken to have one mean free path λ, which isn't calculated. Correlations that make electrons heavier are left out."], "values": {"plasma_frequency_eV": 5.34, "rms_fermi_velocity_1e5_m_per_s": 8.2, "resistivity_times_mean_free_path_1e-16_ohm_m2": 15.1, "lowest_plasma_frequency_eV": 4.53, "highest_plasma_frequency_eV": 6.12, "resistivity_times_mean_free_path_along_best_axis_1e-16_ohm_m2": 11.7, "resistivity_times_mean_free_path_along_worst_axis_1e-16_ohm_m2": 20.6}, "structure": {"cell": {"a": 4.189, "b": 7.26, "c": 10.549}, "sites": [["Sr", "2a", 0, 0, 0], ["Au", "2d", 0.5, 0, 0.5], ["Au", "8l", 0, 0.199, 0.3599], ["Zn", "4j", 0.5, 0, 0.2562]], "relaxed_in": "r²SCAN", "starting_structure": "a calculated one from the Alexandria database"}, "ground_state": {"method": "r²SCAN", "program": "dft", "energy_above_hull_meV_per_atom": 74, "magnetic_order": "none"}, "notes_on_the_results": {"notes": ["The plasma frequency is 6.12 eV along b, 5.25 along c and 4.53 along a, with a root mean square of 5.34. On their own k-mesh, these sums have 0.33 states per eV and atom at the Fermi level.", "The resistivity times λ is 11.7 × 10⁻¹⁶ Ω m² along b, 15.6 along c and 20.6 along a, with a harmonic mean of 15.1."]}, "run_times": {"this_property": ["r²SCAN single point with band energies (8 atoms, 288 k-points, bands at 98 k-points): 27 s on 4 vCPUs (Intel Xeon).", "r²SCAN single point with band energies, 4 runs (8 atoms, 288 k-points): from 22 s (bands at 320 k-points) to 43 s (bands at 560 k-points) on 16 vCPUs (Intel Xeon), summing to 2.1 min.", "BoltzTraP2, band interpolation and Boltzmann transport, 3 runs (8 atoms, 5 bands): from 11 s (244 irreducible k-points) to 13 s (560 irreducible k-points) on 4 vCPUs (Intel Xeon), summing to 36 s.", "Together these used 38 vCPU-minutes."]}}